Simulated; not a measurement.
{"material": "amorphous SiO₂/largely crystalline HfO₂ with an oxide layer of 50% Li and 50% Mg", "family": "dipole layers between amorphous silica and largely crystalline hafnia", "design": {"dopant": "Li", "codopant": "Mg", "share": 50}, "added_cations_1e14_per_cm2": {"Li": 3.63, "Mg": 3.63}, "method": "Learned potentials made this structure. NEP89 quenched the two films, and PET-MAD relaxed them, and then, with every mass set to 25 u, melted the middle of the stack at 5000 K, held it at 3200 K for 4.5 ps, cooled it to 1400 K in 9 ps and then to 100 K, and relaxed it. r²SCAN at 500 eV (PAW, Γ point, dipole correction) then relaxed it for up to 12 steps, towards 0.12 eV/Å. Atoms tagged 0 stayed where the potentials put them, and those tagged 2 moved as one body. The undoped stacks' and crystalline oxides' values were calculated beforehand in the DFT code, with the same PAW files. A threshold shift is the vacuum step of a blank, which is the same stack with a layer of HfO₂, less this stack's.", "check_against_measurements": "This method missed its check: for six elements, differences between mean shifts were 0.32 V off, where 0.25 was allowed and predicting no change gives 0.44. That supports a large change's direction, and not its size. The other quantities are unchecked. No measured shift was compared for Li.", "limits": "There is no silicon channel, gate metal or fixed charge, and the layer was put at the interface by hand. The potentials have no explicit long-range electrostatics. PET-MAD's energies favour large dipoles more than r²SCAN's do, so it probably exaggerates differences between layers. The slab's free faces can set its gap. The melt's height is fixed by an assumed volume for each oxide, which the added thickness mostly repeats.", "note": "This is one small glass. Its step scatters from glass to glass by 0.6 to 1.2 V, depending on the layer, so only the mean of many is a prediction. A state's shares are as the DFT code divides it among the atoms, and another division would give other shares.", "zero_of_the_shifts": "The blank only adds HfO₂ to HfO₂, which should shift nothing, yet its vacuum step lies 0.26 ± 0.05 V from that of the stack with no layer, for an unknown cause. So the zero of these shifts is unsure by about that much, and those from the blank were mostly more negative than the measured ones.", "threshold_shift_of_all_cells_V": {"mean": -0.678, "standard_error": 0.085, "cells": 128, "mean_from_the_stack_with_no_layer": -0.414}, "r2SCAN": {"vacuum_step_hafnia_less_silica_eV": -2.774, "slab_gap_eV": 3.631, "highest_filled_state_shares": {"Si": 0.03, "O": 0.93, "Hf": 0.01, "Li": 0.03, "Mg": 0.01}, "lowest_empty_state_shares": {"Si": 0.0, "O": 0.4, "Hf": 0.6, "Li": 0.0, "Mg": 0.0}, "threshold_shift_V": 0.372, "largest_force_left_eV_per_angstrom": 0.088, "dopants": {"Li": {"effective_coordination_number": 3.11, "oxygen_bond_angstrom": 1.917, "share_of_its_oxygens_on_Si": 0.62, "share_of_its_oxygens_on_Hf": 0.38}, "Mg": {"effective_coordination_number": 4.24, "oxygen_bond_angstrom": 2.024, "share_of_its_oxygens_on_Si": 0.62, "share_of_its_oxygens_on_Hf": 0.56}}, "Si_O_Si_bridges": 40, "oxygens_on_one_Si": 16, "O_O_bonds": 0}, "structure_from_the_learned_potentials": {"cell_angstrom": [10.5, 10.5, 28.0], "elements": "Si O O O O O Si Si Si O O Si O O O O Si O Si O O Si Si O O O Si O O Si O O Si Si O Si O Si O O Si Si Si O O O O O Si O O O O O O O O O Si O O O Si O Si O Si O O O Si O Hf Hf Hf O O O O O O O O O O O O Hf Hf Hf O O Hf Hf Hf O Hf Hf O Hf Hf O O O O O Hf O O O Hf Hf O Hf O O O Hf O Hf O O O O O O O O Hf O O O O O O Hf Hf Hf O Hf O O O O O Li O Mg O Li Mg Mg Mg Li O O Li O", "tags": "11100010111010010101100000010100011110001100100101010010101101101001010122221122211221111112112221212121112211112111221221111222221221212221112211111111111111", "positions_angstrom": [[9.622, 5.399, 11.478], [8.967, 5.592, 10.017], [4.232, 0.145, 9.837], [1.648, 9.165, 5.756], [3.771, 7.743, 5.378], [7.476, 1.032, 6.019], [7.114, 3.283, 15.289], [8.667, 5.42, 8.432], [8.93, 7.026, 14.177], [0.525, 9.99, 12.609], [9.244, 3.867, 11.755], [5.131, 8.196, 6.165], [5.685, 9.915, 18.657], [7.151, 5.95, 8.312], [3.136, 3.356, 7.322], [9.026, 5.98, 15.423], [9.757, 3.975, 6.41], [9.127, 6.35, 12.699], [4.71, 3.02, 7.294], [7.886, 3.303, 13.886], [1.975, 4.362, 9.482], [0.182, 9.459, 6.372], [2.316, 7.725, 6.075], [6.136, 0.165, 8.041], [9.752, 8.157, 6.035], [8.655, 4.036, 7.599], [6.038, 0.501, 6.482], [3.22, 5.793, 11.584], [9.465, 2.635, 5.605], [3.367, 2.721, 12.888], [4.958, 1.707, 6.356], [1.26, 6.576, 5.655], [10.224, 6.617, 6.22], [4.319, 9.246, 10.743], [6.3, 4.701, 15.574], [9.222, 2.949, 13.062], [10.106, 8.13, 14.586], [5.891, 5.716, 7.324], [1.317, 1.88, 8.623], [0.708, 3.971, 7.127], [5.505, 1.071, 9.32], [2.098, 4.766, 11.07], [0.189, 0.71, 8.782], [9.818, 6.382, 7.791], [8.499, 9.784, 11.401], [0.458, 9.828, 7.948], [9.933, 0.17, 5.656], [6.576, 1.028, 10.566], [9.016, 1.282, 6.373], [4.526, 3.767, 13.261], [6.062, 6.858, 6.15], [10.497, 0.52, 10.323], [9.345, 1.273, 7.993], [4.539, 5.926, 8.215], [3.756, 7.9, 9.97], [2.402, 7.455, 7.685], [2.185, 7.643, 14.444], [9.585, 5.311, 5.482], [9.861, 0.129, 11.754], [0.731, 5.597, 11.443], [4.741, 8.423, 7.736], [3.413, 9.124, 12.052], [1.058, 8.243, 15.362], [5.104, 2.772, 8.838], [6.945, 10.236, 11.576], [5.697, 9.625, 5.659], [1.774, 3.389, 8.192], [3.882, 1.259, 12.534], [5.662, 4.224, 6.724], [0.927, 7.331, 16.815], [3.788, 7.325, 8.492], [5.915, 9.066, 11.074], [4.254, 4.474, 22.182], [7.754, 9.726, 22.2], [6.004, 1.809, 21.085], [7.754, 0.694, 20.808], [2.388, 1.983, 18.997], [9.425, 2.023, 18.843], [6.005, 8.432, 22.569], [4.255, 3.221, 20.597], [7.757, 8.476, 20.615], [7.551, 7.85, 14.133], [9.306, 1.453, 12.529], [6.002, 5.621, 22.614], [6.0, 0.375, 22.621], [4.236, 7.357, 16.9], [3.816, 2.182, 16.834], [0.833, 8.677, 18.466], [4.228, 8.614, 18.527], [6.076, 6.289, 16.951], [2.86, 4.818, 15.565], [4.254, 0.693, 20.8], [7.474, 9.05, 18.48], [9.546, 5.965, 17.373], [4.253, 9.728, 22.197], [0.753, 0.695, 20.801], [0.754, 4.475, 22.187], [7.874, 3.427, 18.536], [4.256, 8.473, 20.613], [4.111, 3.186, 18.488], [7.752, 4.474, 22.185], [10.445, 3.385, 14.026], [2.504, 0.378, 22.618], [2.446, 4.5, 18.668], [6.052, 2.506, 18.845], [9.705, 9.842, 18.211], [2.505, 7.064, 21.094], [9.5, 3.182, 22.56], [7.598, 5.32, 17.838], [0.682, 4.761, 16.914], [2.734, 5.907, 17.238], [9.346, 0.875, 16.906], [9.507, 8.434, 22.57], [7.232, 9.581, 15.099], [1.108, 9.76, 16.003], [0.752, 2.081, 16.774], [7.754, 5.949, 20.802], [9.503, 1.812, 21.089], [6.015, 7.334, 18.912], [9.505, 7.065, 21.095], [2.506, 5.622, 22.615], [9.646, 4.527, 18.838], [8.171, 2.847, 16.544], [7.337, 8.006, 16.772], [2.481, 7.266, 18.963], [2.505, 3.182, 22.553], [0.749, 3.222, 20.603], [9.505, 0.377, 22.622], [2.504, 1.811, 21.083], [7.753, 3.222, 20.6], [5.4, 10.04, 15.457], [9.504, 5.622, 22.615], [0.755, 5.947, 20.801], [9.63, 7.333, 18.862], [0.754, 8.472, 20.613], [1.319, 3.489, 15.34], [0.754, 9.729, 22.196], [6.004, 7.064, 21.093], [6.002, 3.18, 22.554], [0.774, 3.33, 18.533], [4.654, 4.961, 17.656], [8.948, 0.255, 15.108], [4.255, 5.947, 20.796], [2.504, 8.434, 22.567], [2.246, 3.34, 11.862], [2.342, 0.056, 12.38], [2.651, 2.428, 14.374], [5.137, 0.798, 13.961], [7.514, 0.139, 17.171], [10.445, 10.133, 14.301], [2.613, 7.444, 12.567], [4.438, 3.578, 15.262], [2.375, 0.819, 17.092], [5.675, 0.899, 16.842], [6.728, 0.003, 13.165], [2.558, 9.765, 18.281], [4.863, 5.144, 12.161], [5.942, 2.187, 15.228]]}, "structure_after_r2SCAN": {"cell_angstrom": [10.5, 10.5, 28.0], "elements": "Si O O O O O Si Si Si O O Si O O O O Si O Si O O Si Si O O O Si O O Si O O Si Si O Si O Si O O Si Si Si O O O O O Si O O O O O O O O O Si O O O Si O Si O Si O O O Si O Hf Hf Hf O O O O O O O O O O O O Hf Hf Hf O O Hf Hf Hf O Hf Hf O Hf Hf O O O O O Hf O O O Hf Hf O Hf O O O Hf O Hf O O O O O O O O Hf O O O O O O Hf Hf Hf O Hf O O O O O Li O Mg O Li Mg Mg Mg Li O O Li O", "tags": "11100010111010010101100000010100011110001100100101010010101101101001010122221122211221111112112221212121112211112111221221111222221221212221112211111111111111", "positions_angstrom": [[9.416, 5.216, 11.481], [8.926, 5.545, 10.006], [4.19, 0.114, 9.814], [1.648, 9.165, 5.756], [3.771, 7.743, 5.378], [7.476, 1.032, 6.019], [6.718, 2.986, 15.187], [8.667, 5.42, 8.432], [8.588, 6.8, 14.124], [0.39, 9.803, 12.574], [8.879, 3.709, 11.679], [5.131, 8.196, 6.165], [5.243, 9.588, 18.543], [7.151, 5.95, 8.312], [3.136, 3.356, 7.322], [8.62, 5.745, 15.363], [9.757, 3.975, 6.41], [8.847, 6.145, 12.672], [4.71, 3.02, 7.294], [7.529, 2.983, 13.804], [1.908, 4.401, 9.456], [0.182, 9.459, 6.372], [2.316, 7.725, 6.075], [6.136, 0.165, 8.041], [9.752, 8.157, 6.035], [8.655, 4.036, 7.599], [6.038, 0.501, 6.482], [3.017, 5.73, 11.616], [9.465, 2.635, 5.605], [3.064, 2.567, 12.806], [4.958, 1.707, 6.356], [1.26, 6.576, 5.655], [10.224, 6.617, 6.22], [4.265, 9.209, 10.72], [5.93, 4.411, 15.495], [8.914, 2.802, 12.998], [9.755, 7.901, 14.531], [5.891, 5.716, 7.324], [1.317, 1.88, 8.623], [0.708, 3.971, 7.127], [5.469, 1.055, 9.307], [1.922, 4.694, 11.063], [0.189, 0.71, 8.782], [9.818, 6.382, 7.791], [8.41, 9.707, 11.329], [0.458, 9.828, 7.948], [9.933, 0.17, 5.656], [6.511, 0.995, 10.578], [9.016, 1.282, 6.373], [4.181, 3.613, 13.277], [6.062, 6.858, 6.15], [10.481, 0.491, 10.329], [9.345, 1.273, 7.993], [4.539, 5.926, 8.215], [3.672, 7.876, 9.972], [2.402, 7.455, 7.685], [1.872, 7.449, 14.381], [9.585, 5.311, 5.482], [9.777, 0.018, 11.702], [0.518, 5.368, 11.539], [4.741, 8.423, 7.736], [3.411, 9.071, 12.08], [0.714, 8.004, 15.283], [5.104, 2.772, 8.838], [6.862, 10.157, 11.515], [5.697, 9.625, 5.659], [1.774, 3.389, 8.192], [3.635, 1.145, 12.411], [5.662, 4.224, 6.724], [0.54, 7.072, 16.719], [3.788, 7.325, 8.492], [5.864, 8.989, 10.971], [3.782, 4.155, 22.093], [7.282, 9.407, 22.111], [5.532, 1.49, 20.996], [7.282, 0.375, 20.719], [1.924, 1.665, 18.91], [8.96, 1.715, 18.775], [5.534, 8.113, 22.481], [3.783, 2.902, 20.508], [7.286, 8.156, 20.526], [7.201, 7.606, 14.041], [9.228, 1.308, 12.549], [5.53, 5.302, 22.526], [5.529, 0.056, 22.532], [3.795, 7.039, 16.828], [3.342, 1.88, 16.722], [0.395, 8.372, 18.386], [3.782, 8.298, 18.444], [5.637, 5.976, 16.87], [2.443, 4.536, 15.506], [3.782, 0.374, 20.711], [7.041, 8.732, 18.371], [9.098, 5.655, 17.301], [3.782, 9.409, 22.108], [0.282, 0.376, 20.712], [0.282, 4.156, 22.099], [7.413, 3.119, 18.451], [3.785, 8.154, 20.525], [3.655, 2.855, 18.394], [7.281, 4.154, 22.097], [10.059, 3.395, 13.977], [2.032, 0.059, 22.529], [2.01, 4.178, 18.6], [5.59, 2.183, 18.76], [9.277, 9.537, 18.118], [2.034, 6.745, 21.006], [9.029, 2.863, 22.472], [7.145, 5.012, 17.777], [0.259, 4.483, 16.861], [2.289, 5.6, 17.178], [8.912, 0.597, 16.837], [9.035, 8.115, 22.482], [6.88, 9.329, 14.99], [0.758, 9.519, 15.922], [0.303, 1.792, 16.68], [7.283, 5.63, 20.713], [9.032, 1.493, 21.0], [5.551, 7.004, 18.836], [9.034, 6.746, 21.007], [2.034, 5.303, 22.526], [9.186, 4.208, 18.759], [7.748, 2.551, 16.465], [6.898, 7.681, 16.694], [2.024, 6.944, 18.891], [2.034, 2.863, 22.464], [0.278, 2.903, 20.515], [9.033, 0.058, 22.533], [2.032, 1.492, 20.995], [7.282, 2.903, 20.511], [5.03, 9.729, 15.269], [9.032, 5.303, 22.527], [0.284, 5.628, 20.712], [9.178, 7.029, 18.772], [0.283, 8.153, 20.525], [0.932, 3.212, 15.266], [0.282, 9.41, 22.107], [5.533, 6.745, 21.005], [5.531, 2.861, 22.466], [0.323, 3.029, 18.444], [4.221, 4.617, 17.551], [8.614, -0.006, 15.039], [3.784, 5.628, 20.708], [2.032, 8.115, 22.479], [2.036, 3.212, 11.73], [2.159, -0.082, 12.262], [2.219, 2.201, 14.207], [4.818, 0.498, 13.785], [7.087, -0.184, 17.055], [10.15, 9.958, 14.23], [2.497, 7.411, 12.557], [4.04, 3.3, 15.228], [1.915, 0.485, 16.982], [5.232, 0.583, 16.678], [6.544, -0.151, 13.1], [2.116, 9.453, 18.228], [4.607, 4.981, 12.199], [5.538, 1.898, 15.14]]}, "run_times": ["melt and quench of 2 cells with the learned potential PET-MAD, 64 runs (158 atoms): 2,810 to 4,881 s each on 4 vCPUs (AMD EPYC, Intel Xeon).", "r²SCAN relaxation, 128 runs (158 atoms): 86 to 916 s each on 16 vCPUs (AMD EPYC, Intel Xeon).", "HSE06 single point, 4 runs (158 atoms): 367 to 1,049 s each on 16 vCPUs (AMD EPYC, Intel Xeon)."]}